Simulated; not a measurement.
{"material": "amorphous Si₄₈B₂₉H₂₃ at 2.258 g/cm³", "nominal_atomic_percent": {"B": 29.0, "H": 23.0, "Si": 48.0}, "how_its_cells_were_made": "Learned potentials (NEPs) cooled 6 melts of about 119 atoms (starting temperature 2100 to 2400 K) at 4.6 to 5.3 K/ps, at the stated density. Of several coolings of each, the amorphous one of lowest energy was annealed by the learned potential PET-MAD. The amorphous ones were 6 from NEP89. VASP, in r²SCAN+rVV10 without spin, then relaxed each glass's atoms at 0 K. Springs hindered gas molecules from forming while it was hot. The density is an input. So fast a quench leaves far more dangling bonds than a real film has, and the composition may really crystallise or unmix.", "cell": "Number 4 of 6. One cell's values scatter about the glass's.", "atoms_in_the_cell": {"B": 34, "H": 28, "Si": 57}, "structure": {"method": "A learned potential's quench, last relaxed in r²SCAN+rVV10 by our DFT code.", "cubic_cell_side_angstrom": 11.366, "positions_angstrom": {"B": [[2.3, 6.09, 3.17], [5.5, 3.45, 8.9], [2.55, 2.44, 3.77], [3.84, 8.15, 0.67], [1.96, 4.67, 5.54], [10.92, 11.21, 3.04], [3.91, 2.3, 6.47], [10.14, 9.69, 2.64], [4.06, 3.27, 3.49], [10.96, 0.04, 4.77], [2.26, 6.22, 4.9], [10.17, 9.98, 5.47], [1.08, 4.95, 3.99], [0.52, 9.81, 2.59], [9.66, 8.94, 4.15], [11.12, 8.54, 5.04], [4.42, 2.33, 8.15], [3.31, 3.42, 5.23], [1.01, 10.85, 3.93], [5.55, 3.02, 7.11], [6.58, 7.16, 0.85], [3.54, 5.34, 5.61], [1.14, 9.11, 4.06], [3.66, 4.92, 2.72], [3.76, 6.18, 4.12], [5.59, 8.48, 0.87], [4.48, 4.61, 4.36], [9.56, 10.7, 4.0], [1.48, 3.3, 4.77], [11.1, 8.38, 3.29], [1.24, 3.27, 3.04], [1.86, 4.73, 2.32], [0.57, 10.06, 5.42], [2.79, 3.26, 2.3]], "H": [[10.8, 0.86, 2.33], [6.54, 2.33, 6.97], [1.97, 7.05, 2.56], [9.45, 10.0, 6.42], [9.04, 4.18, 3.23], [4.39, 5.25, 1.83], [1.37, 5.03, 1.28], [5.59, 4.1, 6.58], [4.05, 5.61, 6.66], [1.17, 9.74, 1.59], [10.96, 1.1, 5.28], [10.71, 5.14, 2.3], [3.05, 2.73, 1.26], [8.52, 11.27, 3.94], [5.0, 2.58, 3.23], [4.74, 1.18, 8.43], [1.54, 4.5, 6.69], [11.13, 7.61, 5.78], [1.77, 7.15, 5.44], [11.32, 5.32, 4.09], [10.29, 3.01, 4.65], [4.49, 7.12, 3.99], [3.2, 7.91, 1.74], [1.33, 10.17, 6.33], [0.27, 2.77, 2.58], [0.77, 2.67, 5.49], [2.24, 8.65, 4.08], [11.14, 7.31, 2.79]], "Si": [[5.98, 5.52, 11.3], [0.49, 9.28, 10.6], [9.69, 7.27, 9.45], [10.07, 1.79, 7.59], [7.26, 3.66, 0.61], [8.46, 8.95, 10.4], [5.42, 10.7, 9.17], [3.44, 7.87, 7.43], [8.95, 9.94, 1.08], [6.72, 9.96, 1.75], [5.83, 0.69, 1.65], [4.45, 9.17, 2.35], [3.31, 9.89, 8.64], [4.14, 0.34, 5.77], [8.87, 10.73, 8.99], [10.59, 2.22, 11.08], [6.69, 2.36, 10.09], [10.09, 5.89, 1.21], [4.51, 9.27, 5.9], [6.41, 8.27, 7.02], [9.28, 2.94, 5.72], [2.76, 0.24, 0.2], [7.7, 4.7, 2.82], [2.39, 2.16, 7.85], [11.32, 7.1, 11.13], [6.42, 0.13, 5.37], [5.02, 0.91, 10.86], [3.8, 2.94, 10.04], [6.21, 9.45, 4.07], [6.35, 5.22, 9.03], [2.79, 9.38, 10.86], [9.35, 4.28, 11.03], [8.13, 6.85, 1.99], [3.85, 6.47, 10.99], [0.4, 3.28, 8.3], [7.99, 7.89, 4.07], [1.44, 3.47, 10.4], [6.15, 8.78, 10.35], [0.62, 0.3, 10.71], [2.63, 0.53, 4.05], [1.45, 6.94, 8.17], [8.82, 1.56, 9.6], [7.27, 2.28, 4.74], [7.09, 10.51, 7.49], [9.34, 0.95, 1.18], [5.19, 7.2, 8.87], [3.74, 11.35, 2.24], [9.28, 5.1, 6.63], [6.39, 4.5, 4.74], [0.2, 5.29, 7.16], [1.58, 0.12, 8.54], [8.69, 5.23, 8.92], [7.58, 2.02, 2.39], [7.49, 6.42, 5.8], [1.74, 5.83, 10.25], [10.84, 10.83, 7.74], [11.26, 8.63, 8.42]]}}, "density": {"method": "It's an input.", "g_per_cm3": 2.26}, "pressure": {"method": "The static pressure at that density, in r²SCAN+rVV10 by our DFT code.", "known_error": "It was within 1.5 GPa of VASP's in 19 films. It depends on the quench, and isn't a prediction of a deposited film's stress.", "gpa": 4.9}, "thermal_conductivity": {"method": "Calculated by the harmonic theory of Allen and Feldman, in r²SCAN+rVV10 without spin, by our plane-wave PAW DFT code. That relaxed the cell's atoms again at its volume, to 0.003 eV/Å, and found its force constants by perturbation theory, at 500 eV and the k-point (¼, ¼, ¼). They were interpolated to 4×4×4 wavevectors. The long-ranged forces of the Born charges are left out in this cell, where the filled and empty levels at that k-point, which may be a defect's, lie within 0.5 eV, and the levels there are smeared by 0.05 eV. A mode's diffusivity sums its couplings to the others by the heat flux, and we gave that sum's delta function a Gaussian's standard deviation of 1.4 meV, which is four spacings of the lower half of the modes. The modes have Bose–Einstein statistics, and the structure is frozen at every temperature. Anharmonicity, the long free paths of sound waves, any electrons' heat and a film's interfaces are left out.", "known_error": "It failed its check, and can read far too low. For 17 films of silicon nitride, silicon and carbon at room temperature, it gave a median 0.7 of the measured value, and 0.4 to 1.0 for eight in ten. It told them apart no better than one constant does. Hydrogenated silicon came out at a third of the measured value, and a bulk diamond-like carbon at under a tenth. Three carbon films read 0.8 to 1.5 at room temperature, and 0.4 to 0.9 at 100 K.", "cautions": ["Some of these results are doubtful; see the notes after them."], "at_300_k_w_per_m_k": 0.572, "along_x_y_and_z_at_300_k_w_per_m_k": [0.612, 0.638, 0.465], "by_temperature_w_per_m_k": {"100 K": 0.347, "150 K": 0.449, "200 K": 0.509, "250 K": 0.547, "300 K": 0.572, "400 K": 0.602, "500 K": 0.618, "600 K": 0.627}, "notes_on_the_results": {"cautions": ["In this cell, halving or doubling the Gaussian changes the value at 100 K by 10%."]}}, "run_times": ["r²SCAN+rVV10 relaxation, perturbation theory and Allen–Feldman sums in our DFT code (119 atoms): 660 s on 16 vCPUs (AMD EPYC)."]}